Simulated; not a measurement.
{"formula": "CaAg2Ge", "space_group": "P4/nmm", "property": "orbital make-up of the electronic states", "method": {"name": "r²SCAN, with Löwdin's projections of the states", "program": "our DFT code", "known_error": "In our tests on 61 crystals, our DFT code and VASP agreed within 0.05 eV on a centre and 1 point on a share nine times in ten, but another choice of orbitals often changes a share by 10 to 60% of itself, and typically moves a centre by 0.1 eV, or by 0.3 for an early metal's d and 0.7 for a metal's p."}, "notes": ["Our DFT code projects the states on free atoms' orbitals, made orthogonal by Löwdin's method, and our own script averages over energy, so counts and shares are approximate.", "A shell's centre is the mean energy of the middle 80% of its filled states, over all its element's atoms, and its marks are the means around their 10% and 90% points. Its count includes its share of the bonds, so a formally empty shell has one too.", "Energies are from the Fermi level, and states are counted down to −12 eV, or −17 for Ge 4s and Ge 4p. A shell may have gaps between its marks, so its centre is a mean and needn't be a level. Weight in a distant band can pull a mark far out, and the centre too.", "Densities of states are of both spins, and are converged to about 5%, except beside narrow peaks and in dips. Those at the Fermi level are averaged over about 0.1 eV, so beside a steep edge they take in its tail.", "The rest of the states lies in shells that aren't named, such as most elements' outer s, or in no orbital, as between the atoms. Most metals' empty p shells aren't projected on, so their neighbours' counts and shares take in part of that weight.", "The empty d shell of Ca is projected on for the shares, and not for the counts.", "The d shell of Ca is wide enough to take in part of the neighbours' states, so its weight at the Fermi level can be too high."], "structure": {"origin_choice": 2, "cell": {"a": 5.755, "c": 5.466}, "sites": [["Ca", "2a", 0.75, 0.25, 0], ["Ag", "4e", 0, 0, 0.5], ["Ge", "2c", 0.25, 0.25, 0.1972]], "relaxed_in": "r²SCAN", "starting_structure": "a calculated one from the Alexandria database"}, "values": {"filled_shells": {"Ag 4d": {"electrons_per_atom": 9.8, "centre_eV": -4.49, "lower_mark_eV": -5.4, "upper_mark_eV": -3.5}, "Ge 4s": {"electrons_per_atom": 1.7, "centre_eV": -7.91, "lower_mark_eV": -9.1, "upper_mark_eV": -3.1}, "Ge 4p": {"electrons_per_atom": 3.9, "centre_eV": -1.62, "lower_mark_eV": -4.8, "upper_mark_eV": -0.3}}, "states_at_the_fermi_level_per_eV_per_atom": 0.065, "mean_states_per_eV_per_atom_in_ranges_from_the_fermi_level": {"−1.5 to 0 eV": 0.6, "−0.3 to 0 eV": 0.53, "0 to 0.3 eV": 0.018, "0 to 1.5 eV": 0.16}, "shares_at_the_fermi_level_percent": {"Ge 4p": 66, "Ca 3d": 12, "Ag 4d": 11, "the rest": 10}, "states_at_the_fermi_level_per_eV_per_atom_of_its_element": {"Ca 3d": 0.032, "Ag 4d": 0.015, "Ge 4s": 0.001, "Ge 4p": 0.17}}, "ground_state": {"method": "r²SCAN", "program": "our DFT code", "energy_above_hull_meV_per_atom": 67, "magnetic_order": "none"}, "notes_on_the_results": {"notes": ["Within 1.5 eV of the Fermi level the density of states, per eV and atom and averaged over about 0.1 eV, is highest (0.87) at −0.85 eV. It stays above half of that from −1.33 to −0.12 eV. Within 1.5 eV of the Fermi level it is lowest (0.015) at +0.20 eV."]}, "run_times": {"this_property": ["Our DFT code, r²SCAN single point with density of states, 2 runs (8 atoms, 252 k-points, 12×12×12 k-mesh for the density of states): 16 to 17 s each on 16 vCPUs (AMD EPYC).", "Of these, the runs added for the analysis of the shells (methods run: r²SCAN) used 4.3 vCPU-minutes.", "Of these, the runs added for the analysis of the Fermi level (methods run: r²SCAN) used 4.5 vCPU-minutes.", "A calculation may also rest on runs that weren't added for it."]}}